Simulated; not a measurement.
{"material": "amorphous SiO₂/largely crystalline HfO₂ with an oxide layer of 50% Yb and 50% Zr, at 3.6×10¹⁴ cations/cm²", "family": "thinner and thicker dipole layers between amorphous silica and largely crystalline hafnia", "design": {"dopant": "Zr", "codopant": "Yb", "share": 50, "cations": 4}, "added_cations_1e14_per_cm2": {"Yb": 1.81, "Zr": 1.81}, "method": "Learned potentials made this structure. NEP89 quenched the two films, and PET-MAD relaxed them, and then, with every mass set to 25 u, melted the middle of the stack at 5000 K, held it at 3200 K for 4.5 ps, cooled it to 1400 K in 9 ps and then to 100 K, and relaxed it. r²SCAN in VASP at 420 eV (PAW, Γ point, dipole correction) then relaxed it for up to 12 steps, towards 0.12 eV/Å. Atoms tagged 0 stayed where the potentials put them, and those tagged 2 moved as one body. A threshold shift is the vacuum step of a blank, which is the same stack with a layer of HfO₂, less this stack's. The learned potential is poor for open 4f shells, so it melted Lu in place of Yb, and only the DFT relaxation tells the two apart. There Yb is trivalent, with its 4f electrons held in the core, so their levels are left out of the gap. Our DFT code has no PAW file of Eu, Gd or Yb with 4f in the core, so VASP calculated these cells. The undoped ones are our DFT code's. The blank's layer has as many cations as this one. What HSE06 adds to the blank is taken from a blank with eight. No cell was tested for whether bonds still join the silica to the hafnia.", "check_against_measurements": "At this dose the method failed its check. With La, Al and Y, mean shifts from the blank were 0.165 V off, where predicting no shift gives 0.166, though the three came out in the measured order. From the stack with no layer, which wasn't the check's zero, they were 0.05 V off. The measured values were interpolated or scaled from other doses, and the other elements and quantities are unchecked at this one. No measured shift was compared for Yb. No measured shift was compared for Zr.", "limits": "There is no silicon channel, gate metal or fixed charge, and the layer was put at the interface by hand. The potentials have no explicit long-range electrostatics. PET-MAD's energies favour large dipoles more than r²SCAN's do, so it probably exaggerates differences between layers. The slab's free faces can set its gap. The melt's height is fixed by an assumed volume for each oxide, which the added thickness mostly repeats.", "note": "This is one small glass. Its step scatters from glass to glass by 0.6 to 1.2 V, depending on the layer, so only the mean of many is a prediction. A state's shares are of its weight inside VASP's PAW spheres, and another division would give other shares.", "zero_of_the_shifts": "The blank only adds HfO₂ to HfO₂, which should shift nothing, yet its vacuum step lies 0.21 ± 0.05 V from that of the stack with no layer, for an unknown cause. So the zero of these shifts is unsure by about that much, and those from the blank were mostly more negative than the measured ones. This layer's mean shift is negative from the blank and positive from the stack with no layer, so the calculation doesn't show which way it moves a threshold.", "threshold_shift_of_all_cells_V": {"mean": -0.121, "standard_error": 0.069, "cells": 128, "mean_from_the_stack_with_no_layer": 0.092}, "r2SCAN": {"vacuum_step_hafnia_less_silica_eV": -2.191, "slab_gap_eV": 3.885, "highest_filled_state_shares": {"Si": 0.01, "O": 0.99, "Hf": 0.01, "Zr": 0.0, "Yb": 0.0}, "lowest_empty_state_shares": {"Si": 0.0, "O": 0.14, "Hf": 0.86, "Zr": 0.0, "Yb": 0.0}, "threshold_shift_V": 0.447, "largest_force_left_eV_per_angstrom": 0.116, "dopants": {"Yb": {"effective_coordination_number": 4.53, "oxygen_bond_angstrom": 2.182, "share_of_its_oxygens_on_Si": 0.5, "share_of_its_oxygens_on_Hf": 0.6}, "Zr": {"effective_coordination_number": 4.61, "oxygen_bond_angstrom": 2.054, "share_of_its_oxygens_on_Si": 0.67, "share_of_its_oxygens_on_Hf": 0.44}}, "Si_O_Si_bridges": 39, "oxygens_on_one_Si": 18, "O_O_bonds": 0}, "structure_from_the_learned_potentials": {"cell_angstrom": [10.5, 10.5, 28.0], "elements": "Si O O O O O O Si O Si O O Si O Si Si O O O O O O O Si O Si Si Si O Si O O Si O Si O O O Si Si O O O O O O Si Si O O O O O O Si Si O O O O O Si Si O O O O Si O Si O Si O Hf Hf O Hf Hf Hf O O Hf Hf O O Hf Hf O Hf O O O O O O O Hf O Hf Hf O O O Hf O O O O O O Hf O O Hf O O O Hf O O O Hf O O O Hf O Hf O O O O O O O Hf Hf O Hf Hf O O O O Zr Yb O O O O Zr O Yb O O", "tags": "00010101010100010110011010101001110000010110100111100011001011001011111012222121222122121121212221111221221122111111122222211221112121211221211111111111111", "positions_angstrom": [[4.192, 7.309, 6.308], [10.113, 2.678, 6.984], [5.676, 0.878, 5.186], [4.236, 5.148, 12.192], [7.445, 2.252, 6.691], [5.777, 7.323, 12.545], [2.158, 2.069, 6.462], [5.105, 8.68, 11.948], [2.629, 6.923, 6.08], [2.287, 0.069, 15.411], [1.363, 6.406, 8.408], [2.377, 6.085, 10.645], [7.486, 5.762, 8.642], [6.693, 7.176, 8.529], [5.198, 10.013, 6.005], [8.98, 0.204, 9.652], [8.448, 8.192, 6.441], [7.506, 5.07, 10.127], [0.003, 7.113, 10.631], [10.499, 6.681, 6.041], [5.989, 3.708, 5.318], [3.402, 3.495, 10.4], [1.958, 8.741, 9.849], [3.377, 1.341, 7.258], [1.117, 9.664, 12.078], [1.363, 6.176, 6.78], [1.348, 10.15, 10.554], [5.959, 2.256, 6.068], [5.883, 9.994, 12.629], [1.162, 3.162, 7.144], [6.44, 9.789, 7.026], [7.647, 2.747, 11.732], [1.398, 7.153, 9.855], [0.066, 10.47, 9.637], [8.837, 1.728, 7.288], [5.156, 6.067, 5.948], [8.263, 9.516, 8.844], [6.666, 4.734, 7.688], [5.213, 7.354, 9.146], [9.539, 4.62, 15.364], [4.788, 8.552, 5.402], [8.979, 0.215, 13.894], [4.763, 5.877, 9.737], [4.737, 2.256, 7.168], [8.394, 0.12, 11.119], [1.644, 3.34, 8.699], [6.424, 5.077, 6.094], [8.981, 9.078, 14.314], [9.569, 5.864, 14.422], [4.675, 8.478, 14.962], [9.322, 4.841, 11.959], [8.926, 6.031, 7.959], [8.643, 1.626, 8.896], [3.774, 10.405, 6.674], [5.462, 5.817, 12.987], [7.867, 4.358, 11.568], [4.245, 7.67, 7.905], [7.83, 5.786, 5.593], [5.207, 8.499, 10.321], [1.404, 4.589, 6.457], [0.244, 3.508, 15.247], [2.052, 8.69, 12.994], [8.938, 6.659, 6.448], [8.978, 0.225, 6.676], [1.95, 9.308, 14.472], [2.813, 1.052, 8.755], [8.24, 3.608, 15.352], [2.421, 2.328, 9.75], [1.884, 1.248, 10.872], [3.655, 5.114, 10.674], [6.774, 4.845, 12.778], [8.029, 9.513, 7.234], [2.263, 9.874, 16.936], [9.557, 1.574, 22.388], [4.309, 9.407, 21.287], [0.81, 7.968, 22.811], [6.058, 1.572, 22.388], [2.563, 5.965, 18.651], [9.557, 6.823, 22.386], [4.278, 9.647, 19.203], [2.559, 8.291, 20.994], [7.806, 9.41, 21.29], [2.558, 6.82, 22.384], [2.673, 4.643, 17.072], [0.804, 5.528, 22.753], [0.808, 4.157, 21.285], [9.669, 5.858, 18.752], [7.803, 5.53, 22.76], [2.71, 0.326, 18.682], [8.96, 10.482, 16.953], [7.809, 2.722, 22.814], [4.332, 6.803, 18.381], [6.058, 3.043, 20.998], [1.116, 1.144, 15.444], [7.809, 7.972, 22.814], [4.307, 7.969, 22.812], [7.806, 4.16, 21.288], [4.537, 1.517, 18.383], [7.832, 8.669, 16.972], [6.052, 0.286, 18.724], [9.914, 8.631, 15.59], [2.558, 3.04, 20.993], [4.306, 2.719, 22.812], [0.734, 8.396, 17.323], [7.803, 0.281, 22.762], [9.546, 0.321, 20.803], [6.544, 1.646, 14.339], [5.886, 4.326, 17.046], [0.81, 2.719, 22.812], [2.553, 0.316, 20.802], [0.934, 3.474, 17.197], [7.477, 1.68, 18.842], [4.321, 4.374, 19.17], [4.114, 3.207, 17.438], [5.226, 5.578, 14.585], [6.591, 7.065, 17.241], [2.225, 7.183, 16.847], [0.808, 9.407, 21.286], [9.556, 8.295, 20.999], [6.053, 0.32, 20.802], [0.804, 0.278, 22.755], [4.308, 4.158, 21.285], [2.554, 5.566, 20.801], [7.755, 9.534, 19.087], [9.901, 5.042, 16.932], [6.058, 6.82, 22.387], [6.052, 5.569, 20.8], [6.042, 5.623, 18.592], [2.264, 2.158, 17.918], [0.791, 9.87, 18.997], [4.308, 0.278, 22.758], [1.489, 7.193, 13.084], [6.059, 8.293, 20.999], [6.165, 10.038, 16.867], [9.545, 5.57, 20.801], [5.536, 10.172, 14.925], [9.178, 0.765, 18.747], [9.557, 3.044, 20.999], [2.558, 1.571, 22.385], [10.152, 6.599, 12.559], [4.307, 5.527, 22.757], [0.907, 7.084, 18.976], [7.881, 4.928, 19.122], [0.796, 4.467, 19.068], [7.472, 0.965, 12.587], [4.345, 6.935, 16.16], [9.31, 7.616, 17.866], [7.464, 8.949, 14.953], [3.555, 8.794, 12.365], [9.988, 2.221, 17.668], [6.162, 3.675, 15.013], [9.118, 8.212, 12.988], [9.583, 1.547, 15.542], [4.461, 2.963, 15.52], [3.788, 0.554, 15.145]]}, "structure_after_r2SCAN": {"cell_angstrom": [10.5, 10.5, 28.0], "elements": "Si O O O O O O Si O Si O O Si O Si Si O O O O O O O Si O Si Si Si O Si O O Si O Si O O O Si Si O O O O O O Si Si O O O O O O Si Si O O O O O Si Si O O O O Si O Si O Si O Hf Hf O Hf Hf Hf O O Hf Hf O O Hf Hf O Hf O O O O O O O Hf O Hf Hf O O O Hf O O O O O O Hf O O Hf O O O Hf O O O Hf O O O Hf O Hf O O O O O O O Hf Hf O Hf Hf O O O O Zr Yb O O O O Zr O Yb O O", "tags": "00010101010100010110011010101001110000010110100111100011001011001011111012222121222122121121212221111221221122111111122222211221112121211221211111111111111", "positions_angstrom": [[4.192, 7.309, 6.308], [10.113, 2.678, 6.984], [5.676, 0.878, 5.186], [4.236, 5.208, 12.174], [7.445, 2.252, 6.691], [5.845, 7.378, 12.543], [2.158, 2.069, 6.462], [5.148, 8.732, 11.95], [2.629, 6.923, 6.08], [2.324, 0.272, 15.294], [1.363, 6.406, 8.408], [2.367, 6.119, 10.645], [7.486, 5.762, 8.642], [6.693, 7.176, 8.529], [5.198, 10.013, 6.005], [8.935, 0.211, 9.676], [8.448, 8.192, 6.441], [7.524, 5.125, 10.145], [0.011, 7.198, 10.661], [10.499, 6.681, 6.041], [5.989, 3.708, 5.318], [3.392, 3.516, 10.405], [1.947, 8.776, 9.848], [3.377, 1.341, 7.258], [1.166, 9.688, 12.126], [1.363, 6.176, 6.78], [1.344, 10.164, 10.589], [5.959, 2.256, 6.068], [5.877, 10.069, 12.65], [1.162, 3.162, 7.144], [6.44, 9.789, 7.026], [7.789, 2.851, 11.704], [1.392, 7.184, 9.849], [0.017, 10.49, 9.753], [8.837, 1.728, 7.288], [5.156, 6.067, 5.948], [8.263, 9.516, 8.844], [6.666, 4.734, 7.688], [5.213, 7.354, 9.146], [9.479, 4.906, 15.42], [4.788, 8.552, 5.402], [9.004, 0.474, 13.881], [4.757, 5.882, 9.727], [4.737, 2.256, 7.168], [8.26, 0.136, 11.107], [1.644, 3.34, 8.699], [6.424, 5.077, 6.094], [9.063, 9.343, 14.336], [9.454, 6.128, 14.452], [4.831, 8.656, 15.063], [9.327, 5.031, 12.034], [8.926, 6.031, 7.959], [8.643, 1.626, 8.896], [3.774, 10.405, 6.674], [5.467, 5.88, 12.954], [7.916, 4.467, 11.592], [4.245, 7.67, 7.905], [7.83, 5.786, 5.593], [5.22, 8.513, 10.32], [1.404, 4.589, 6.457], [0.256, 3.856, 15.339], [2.109, 8.726, 13.041], [8.938, 6.659, 6.448], [8.978, 0.225, 6.676], [2.131, 9.38, 14.507], [2.813, 1.052, 8.755], [8.236, 3.82, 15.409], [2.425, 2.335, 9.754], [1.899, 1.257, 10.876], [3.638, 5.139, 10.663], [6.764, 4.881, 12.782], [8.029, 9.513, 7.234], [2.225, 10.313, 16.914], [9.523, 2.116, 22.384], [4.276, 9.949, 21.283], [0.777, 8.51, 22.808], [6.024, 2.114, 22.385], [2.513, 6.446, 18.655], [9.523, 7.365, 22.383], [4.242, 10.128, 19.2], [2.525, 8.833, 20.991], [7.773, 9.952, 21.286], [2.525, 7.362, 22.38], [2.675, 5.075, 17.075], [0.771, 6.07, 22.75], [0.774, 4.699, 21.282], [9.62, 6.331, 18.746], [7.769, 6.072, 22.757], [2.675, 0.776, 18.669], [9.085, 10.763, 16.964], [7.776, 3.264, 22.81], [4.29, 7.221, 18.31], [6.025, 3.585, 20.995], [1.134, 1.303, 15.107], [7.776, 8.513, 22.811], [4.274, 8.51, 22.809], [7.773, 4.702, 21.284], [4.479, 2.042, 18.624], [7.72, 9.091, 17.077], [6.015, 0.799, 18.716], [10.153, 8.998, 15.494], [2.525, 3.582, 20.99], [4.272, 3.261, 22.809], [0.693, 8.841, 17.287], [7.77, 0.823, 22.759], [9.512, 0.863, 20.799], [6.526, 1.85, 14.276], [5.779, 4.838, 17.035], [0.777, 3.261, 22.808], [2.52, 0.858, 20.798], [0.917, 3.939, 17.269], [7.5, 2.106, 18.696], [4.27, 4.866, 19.21], [4.094, 3.641, 17.527], [5.174, 5.677, 14.548], [6.622, 7.476, 17.363], [2.157, 7.576, 16.865], [0.775, 9.949, 21.282], [9.523, 8.837, 20.995], [6.02, 0.862, 20.799], [0.771, 0.82, 22.752], [4.274, 4.7, 21.282], [2.521, 6.108, 20.797], [7.694, 10.009, 19.111], [9.791, 5.386, 16.983], [6.025, 7.362, 22.384], [6.018, 6.111, 20.797], [6.002, 6.061, 18.611], [2.268, 2.571, 17.805], [0.77, 10.357, 19.027], [4.275, 0.819, 22.754], [1.481, 7.249, 13.171], [6.026, 8.835, 20.995], [6.147, 10.506, 16.874], [9.512, 6.112, 20.798], [5.555, 10.402, 14.894], [9.192, 1.15, 18.715], [9.524, 3.586, 20.995], [2.525, 2.113, 22.382], [10.125, 6.807, 12.593], [4.274, 6.068, 22.753], [0.851, 7.544, 18.978], [7.847, 5.385, 19.164], [0.77, 4.952, 19.083], [7.49, 1.112, 12.569], [4.222, 7.086, 16.107], [9.283, 8.061, 17.83], [7.569, 9.244, 15.058], [3.596, 8.752, 12.38], [10.107, 2.523, 17.653], [6.182, 3.849, 15.043], [9.126, 8.44, 13.022], [9.712, 1.813, 15.502], [4.612, 3.023, 15.751], [3.819, 0.754, 14.992]]}, "run_times": ["melt and quench of 2 cells with the learned potential PET-MAD, 64 runs (155 atoms): 2,494 to 3,785 s each on 4 vCPUs (AMD EPYC, Intel Xeon).", "r²SCAN relaxation in VASP, 128 runs (155 atoms): 905 to 5,719 s each on 16 vCPUs (AMD EPYC, Intel Xeon).", "HSE06 single point in VASP, 4 runs (155 atoms): 1,157 to 1,692 s each on 16 vCPUs (AMD EPYC, Intel Xeon)."]}